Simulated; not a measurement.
{"material": "amorphous SiO₂/largely crystalline HfO₂ with an oxide layer of 75% Lu and 25% Sn", "family": "dipole layers between amorphous silica and largely crystalline hafnia", "design": {"dopant": "Sn", "codopant": "Lu", "share": 75}, "added_cations_1e14_per_cm2": {"Lu": 5.44, "Sn": 1.81}, "method": "Learned potentials made this structure. NEP89 quenched the two films, and PET-MAD relaxed them, and then, with every mass set to 25 u, melted the middle of the stack at 5000 K, held it at 3200 K for 4.5 ps, cooled it to 1400 K in 9 ps and then to 100 K, and relaxed it. r²SCAN at 500 eV (PAW, Γ point, dipole correction) then relaxed it for up to 12 steps, towards 0.12 eV/Å. Atoms tagged 0 stayed where the potentials put them, and those tagged 2 moved as one body. The undoped stacks' and crystalline oxides' values were calculated beforehand in the DFT code, with the same PAW files. A threshold shift is the vacuum step of a blank, which is the same stack with a layer of HfO₂, less this stack's.", "check_against_measurements": "This method missed its check: for six elements, differences between mean shifts were 0.32 V off, where 0.25 was allowed and predicting no change gives 0.44. That supports a large change's direction, and not its size. The other quantities are unchecked. No measured shift was compared for Lu. No measured shift was compared for Sn.", "limits": "There is no silicon channel, gate metal or fixed charge, and the layer was put at the interface by hand. The potentials have no explicit long-range electrostatics. PET-MAD's energies favour large dipoles more than r²SCAN's do, so it probably exaggerates differences between layers. The slab's free faces can set its gap. The melt's height is fixed by an assumed volume for each oxide, which the added thickness mostly repeats.", "note": "This is one small glass. Its step scatters from glass to glass by 0.6 to 1.2 V, depending on the layer, so only the mean of many is a prediction. A state's shares are as the DFT code divides it among the atoms, and another division would give other shares.", "zero_of_the_shifts": "The blank only adds HfO₂ to HfO₂, which should shift nothing, yet its vacuum step lies 0.26 ± 0.05 V from that of the stack with no layer, for an unknown cause. So the zero of these shifts is unsure by about that much, and those from the blank were mostly more negative than the measured ones.", "threshold_shift_of_all_cells_V": {"mean": -0.332, "standard_error": 0.072, "cells": 120, "mean_from_the_stack_with_no_layer": -0.061}, "r2SCAN": {"vacuum_step_hafnia_less_silica_eV": -1.375, "slab_gap_eV": 3.095, "highest_filled_state_shares": {"O": 0.82, "Si": 0.01, "Hf": 0.0, "Lu": 0.16, "Sn": 0.0}, "lowest_empty_state_shares": {"O": 0.58, "Si": 0.0, "Hf": 0.06, "Lu": 0.04, "Sn": 0.31}, "threshold_shift_V": -0.27, "largest_force_left_eV_per_angstrom": 0.075, "dopants": {"Lu": {"effective_coordination_number": 5.01, "oxygen_bond_angstrom": 2.186, "share_of_its_oxygens_on_Si": 0.42, "share_of_its_oxygens_on_Hf": 0.46}, "Sn": {"effective_coordination_number": 4.45, "oxygen_bond_angstrom": 1.99, "share_of_its_oxygens_on_Si": 0.0, "share_of_its_oxygens_on_Hf": 0.67}}, "Si_O_Si_bridges": 43, "oxygens_on_one_Si": 10, "O_O_bonds": 0}, "structure_from_the_learned_potentials": {"cell_angstrom": [10.5, 10.5, 29.0], "elements": "O Si Si O O Si Si O O Si O O Si O O O O O Si O O O O O O O O O Si O O Si O O O Si Si O O O Si O O O Si O O Si O O Si Si Si O Si O O O O Si O O Si Si Si O Si Si O O O O O O Hf O Hf Hf O O O O Hf Hf O Hf O O O O O O Hf Hf O O Hf Hf O O Hf O O Hf Hf O O O O Hf Hf O O Hf O O Hf O O O O O Hf O O Hf O Hf O Hf O O O O Hf O O O Hf O O O O Hf O Lu Sn O Lu O O Sn Lu Lu O O Lu O O O O O Lu O O", "tags": "011101000001011010001111010101010000000011110111101000111001010111011001112211222121221112221211221122122221111211211122121212111222221211221121111111111111111111111", "positions_angstrom": [[0.079, 10.281, 7.635], [9.516, 9.086, 13.109], [7.497, 5.776, 10.249], [0.795, 3.893, 9.876], [1.404, 2.57, 7.432], [6.866, 3.302, 9.024], [5.028, 10.358, 7.0], [2.867, 2.865, 5.321], [10.083, 4.404, 7.655], [9.795, 4.608, 6.044], [2.537, 8.238, 8.404], [8.2, 2.938, 9.834], [1.362, 2.436, 5.81], [6.924, 9.516, 10.625], [2.575, 8.893, 12.446], [9.0, 10.304, 5.476], [7.641, 7.225, 9.632], [5.268, 10.115, 8.579], [1.043, 3.939, 8.231], [8.203, 4.44, 5.692], [9.012, 9.062, 9.115], [6.259, 5.89, 11.295], [9.659, 2.434, 12.069], [0.999, 9.05, 10.205], [4.459, 1.349, 6.696], [1.991, 0.785, 11.252], [0.972, 0.906, 5.42], [4.792, 8.043, 10.401], [0.024, 10.211, 5.998], [0.689, 4.956, 12.135], [4.045, 9.175, 6.467], [5.45, 1.838, 11.131], [6.815, 3.069, 7.476], [0.403, 8.743, 5.477], [2.076, 5.134, 7.837], [9.358, 0.05, 8.688], [3.682, 5.298, 8.058], [0.218, 3.483, 5.283], [10.279, 6.094, 5.594], [7.656, 1.917, 5.357], [4.734, 6.422, 10.872], [9.004, 5.332, 10.724], [4.069, 3.552, 16.176], [1.909, 6.261, 14.257], [0.621, 7.326, 6.217], [4.07, 5.544, 9.631], [9.562, 8.844, 18.053], [5.377, 9.547, 10.12], [4.874, 0.285, 11.086], [2.228, 7.192, 6.006], [1.533, 9.78, 11.609], [4.264, 2.882, 6.168], [7.805, 0.562, 6.222], [8.265, 0.832, 7.767], [8.589, 1.91, 11.024], [5.65, 2.452, 9.646], [6.858, 4.902, 9.074], [6.435, 10.212, 6.217], [4.238, 3.925, 7.425], [0.116, 5.282, 10.675], [4.31, 6.599, 7.305], [0.871, 6.527, 10.034], [3.308, 7.849, 7.015], [1.217, 4.909, 13.703], [1.106, 7.87, 9.112], [9.42, 0.803, 10.116], [7.058, 3.302, 5.905], [8.175, 8.536, 10.373], [3.931, 6.18, 12.231], [5.545, 3.432, 5.288], [0.199, 7.421, 7.801], [4.509, 2.792, 11.967], [1.878, 9.204, 18.031], [1.594, 7.176, 19.595], [4.102, 3.756, 22.191], [0.22, 3.759, 23.666], [2.937, 7.375, 17.903], [0.017, 6.662, 15.501], [5.517, 5.511, 21.708], [2.987, 5.506, 21.903], [2.662, 0.255, 23.714], [9.576, 7.278, 20.061], [6.765, 2.006, 23.292], [0.385, 5.562, 19.613], [8.239, 5.507, 21.903], [6.766, 9.005, 23.292], [1.625, 0.283, 19.997], [4.38, 0.259, 20.128], [4.542, 1.808, 18.084], [7.911, 7.255, 23.715], [5.47, 3.759, 23.663], [5.514, 2.009, 21.706], [3.297, 3.544, 18.044], [1.516, 9.004, 23.293], [8.513, 6.806, 16.11], [9.658, 3.691, 20.08], [1.516, 5.505, 23.294], [4.103, 7.257, 22.192], [9.407, 5.451, 18.186], [3.941, 7.666, 16.082], [1.516, 2.006, 23.291], [0.22, 0.259, 23.665], [1.989, 1.881, 18.007], [9.353, 3.756, 22.191], [9.352, 7.258, 22.192], [0.22, 7.261, 23.668], [0.265, 2.01, 21.708], [7.143, 1.962, 18.082], [9.649, 0.25, 19.978], [8.289, 7.234, 18.342], [5.506, 5.586, 19.519], [2.988, 9.005, 21.903], [9.674, 2.038, 18.03], [8.399, 3.609, 18.312], [7.912, 0.255, 23.714], [1.563, 4.009, 19.162], [5.747, 8.947, 19.617], [4.358, 3.666, 19.93], [2.661, 7.253, 23.716], [2.988, 2.008, 21.902], [4.34, 7.354, 19.962], [8.238, 9.007, 21.903], [3.038, 0.268, 18.599], [2.662, 3.756, 23.717], [7.582, 3.775, 16.371], [9.352, 0.257, 22.19], [6.917, 8.736, 17.714], [5.841, 1.964, 19.655], [6.858, 3.901, 19.62], [4.101, 0.257, 22.19], [5.47, 0.261, 23.664], [0.267, 5.511, 21.709], [8.238, 2.007, 21.902], [5.469, 7.26, 23.667], [0.457, 8.999, 19.561], [0.266, 9.01, 21.707], [5.646, 5.543, 14.464], [6.897, 7.239, 19.852], [6.767, 5.505, 23.293], [5.517, 9.01, 21.708], [3.88, 5.536, 18.2], [1.324, 6.64, 16.994], [7.912, 3.755, 23.716], [0.501, 2.03, 19.531], [4.433, 9.281, 18.004], [8.352, 0.172, 18.2], [5.478, 8.99, 16.221], [7.067, 1.568, 11.704], [3.574, 7.629, 13.722], [8.927, 8.265, 11.768], [8.365, 9.975, 13.763], [6.979, 5.56, 15.822], [6.488, 0.27, 13.71], [1.22, 2.547, 11.822], [6.384, 0.252, 15.973], [6.878, 0.124, 19.755], [4.403, 3.832, 13.841], [5.736, 2.22, 14.245], [0.198, 10.02, 12.536], [10.17, 8.021, 14.144], [6.594, 5.938, 17.76], [2.151, 3.58, 13.583], [5.878, 2.312, 16.305], [10.406, 4.868, 14.673], [5.308, 9.006, 14.2]]}, "structure_after_r2SCAN": {"cell_angstrom": [10.5, 10.5, 29.0], "elements": "O Si Si O O Si Si O O Si O O Si O O O O O Si O O O O O O O O O Si O O Si O O O Si Si O O O Si O O O Si O O Si O O Si Si Si O Si O O O O Si O O Si Si Si O Si Si O O O O O O Hf O Hf Hf O O O O Hf Hf O Hf O O O O O O Hf Hf O O Hf Hf O O Hf O O Hf Hf O O O O Hf Hf O O Hf O O Hf O O O O O Hf O O Hf O Hf O Hf O O O O Hf O O O Hf O O O O Hf O Lu Sn O Lu O O Sn Lu Lu O O Lu O O O O O Lu O O", "tags": "011101000001011010001111010101010000000011110111101000111001010111011001112211222121221112221211221122122221111211211122121212111222221211221121111111111111111111111", "positions_angstrom": [[0.079, 10.281, 7.635], [9.402, 9.02, 13.048], [7.399, 5.807, 10.196], [0.742, 3.906, 9.863], [1.404, 2.57, 7.432], [6.798, 3.303, 9.012], [5.028, 10.358, 7.0], [2.867, 2.865, 5.321], [10.083, 4.404, 7.655], [9.795, 4.608, 6.044], [2.537, 8.238, 8.404], [8.137, 2.966, 9.818], [1.362, 2.436, 5.81], [6.858, 9.493, 10.674], [2.437, 8.816, 12.382], [9.0, 10.304, 5.476], [7.506, 7.25, 9.554], [5.268, 10.115, 8.579], [1.043, 3.939, 8.231], [8.203, 4.44, 5.692], [8.931, 9.078, 9.09], [6.197, 5.931, 11.29], [9.531, 2.446, 12.064], [0.911, 9.071, 10.147], [4.459, 1.349, 6.696], [1.913, 0.745, 11.255], [0.972, 0.906, 5.42], [4.711, 8.04, 10.412], [0.024, 10.211, 5.998], [0.49, 4.988, 12.116], [4.045, 9.175, 6.467], [5.317, 1.854, 11.047], [6.815, 3.069, 7.476], [0.403, 8.743, 5.477], [2.076, 5.134, 7.837], [9.358, 0.05, 8.688], [3.682, 5.298, 8.058], [0.218, 3.483, 5.283], [10.279, 6.094, 5.594], [7.656, 1.917, 5.357], [4.662, 6.411, 10.852], [8.926, 5.378, 10.602], [3.86, 3.53, 15.86], [1.679, 6.181, 14.264], [0.621, 7.326, 6.217], [4.044, 5.528, 9.616], [9.324, 8.755, 17.661], [5.321, 9.532, 10.117], [4.807, 0.27, 11.092], [2.228, 7.192, 6.006], [1.418, 9.749, 11.582], [4.264, 2.882, 6.168], [7.805, 0.562, 6.222], [8.265, 0.832, 7.767], [8.492, 1.919, 10.994], [5.589, 2.396, 9.552], [6.726, 4.899, 9.071], [6.435, 10.212, 6.217], [4.238, 3.925, 7.425], [0.035, 5.307, 10.624], [4.31, 6.599, 7.305], [0.863, 6.531, 10.033], [3.308, 7.849, 7.015], [0.964, 4.859, 13.679], [1.101, 7.866, 9.102], [9.385, 0.829, 10.109], [7.058, 3.302, 5.905], [8.102, 8.516, 10.333], [3.762, 6.064, 12.126], [5.545, 3.432, 5.288], [0.199, 7.421, 7.801], [4.266, 2.844, 11.695], [1.628, 9.117, 17.691], [1.362, 7.202, 19.427], [3.809, 3.71, 21.814], [-0.073, 3.713, 23.289], [2.737, 7.319, 17.758], [-0.256, 6.589, 15.492], [5.225, 5.465, 21.332], [2.695, 5.46, 21.526], [2.369, 0.209, 23.337], [9.305, 7.209, 19.673], [6.473, 1.96, 22.915], [0.18, 5.572, 19.144], [7.946, 5.461, 21.527], [6.474, 8.959, 22.915], [1.342, 0.25, 19.621], [4.093, 0.225, 19.763], [4.271, 1.749, 17.718], [7.618, 7.209, 23.338], [5.178, 3.713, 23.287], [5.222, 1.963, 21.329], [3.03, 3.485, 17.704], [1.224, 8.958, 22.916], [8.185, 6.818, 15.779], [9.374, 3.666, 19.677], [1.224, 5.459, 22.917], [3.81, 7.211, 21.816], [9.133, 5.414, 17.739], [3.703, 7.593, 15.901], [1.224, 1.96, 22.915], [-0.072, 0.213, 23.288], [1.713, 1.846, 17.634], [9.061, 3.71, 21.815], [9.06, 7.212, 21.815], [-0.073, 7.215, 23.291], [-0.027, 1.964, 21.331], [6.893, 1.919, 17.743], [9.362, 0.191, 19.599], [7.997, 7.183, 18.021], [5.264, 5.509, 19.173], [2.696, 8.959, 21.527], [9.42, 1.997, 17.646], [8.142, 3.558, 17.946], [7.619, 0.209, 23.337], [1.31, 3.931, 18.878], [5.495, 8.928, 19.284], [4.091, 3.583, 19.572], [2.368, 7.207, 23.339], [2.695, 1.962, 21.526], [4.049, 7.336, 19.554], [7.946, 8.961, 21.527], [2.75, 0.229, 18.23], [2.37, 3.71, 23.34], [7.308, 3.726, 16.0], [9.059, 0.211, 21.814], [6.671, 8.696, 17.422], [5.566, 1.911, 19.296], [6.586, 3.858, 19.251], [3.809, 0.211, 21.814], [5.177, 0.215, 23.287], [-0.025, 5.465, 21.332], [7.946, 1.962, 21.525], [5.177, 7.214, 23.29], [0.186, 8.964, 19.207], [-0.026, 8.964, 21.331], [5.332, 5.563, 14.205], [6.61, 7.189, 19.539], [6.474, 5.459, 22.916], [5.224, 8.964, 21.332], [3.624, 5.456, 17.906], [1.018, 6.389, 17.065], [7.62, 3.709, 23.339], [0.231, 2.015, 19.157], [4.195, 9.284, 17.685], [8.095, 0.122, 17.816], [5.251, 8.923, 15.956], [6.947, 1.596, 11.619], [3.379, 7.48, 13.641], [8.886, 8.17, 11.693], [8.188, 9.9, 13.588], [6.719, 5.519, 15.497], [6.278, 0.139, 13.42], [1.093, 2.515, 11.743], [6.171, 0.17, 15.68], [6.616, 0.086, 19.402], [4.146, 3.825, 13.596], [5.44, 2.104, 13.914], [0.083, 9.978, 12.503], [10.037, 7.99, 14.132], [6.32, 5.892, 17.429], [1.905, 3.536, 13.529], [5.63, 2.236, 15.966], [10.14, 4.816, 14.626], [5.132, 8.85, 13.962]]}, "run_times": ["melt and quench of 2 cells with the learned potential PET-MAD, 64 runs (165 atoms): 3,863 to 7,156 s each on 4 vCPUs (AMD EPYC).", "r²SCAN relaxation, 128 runs (165 atoms): 141 to 1,082 s each on 16 vCPUs (AMD EPYC, Intel Xeon).", "HSE06 single point, 4 runs (165 atoms): 471 to 678 s each on 16 vCPUs (AMD EPYC)."]}